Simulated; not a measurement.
{"formula": "La2Pd21Si6", "space_group": "Fm-3m", "property": "electric field gradients and quadrupole couplings", "method": {"name": "r²SCAN", "program": "our DFT code", "known_error": "In our tests on 74 crystals, 83 quadrupole couplings of various elements lay typically 10% from the measured ones, and within 25% four times in five, though small ones can be far off."}, "notes": ["The gradients are for atoms at rest. Vzz is the tensor's principal value of largest size. A coupling is the size of eQVzz/h, for the isotope's tabulated quadrupole moment Q (Stone, IAEA, INDC(NDS)-0833, 2021). A site's number counts its element's sites in the structure's order."], "caution": "Some of these results are doubtful; see the notes after them.", "values": {"sites": {"La": {"Vzz_1e21_V_per_m2": 0.0}, "Pd1": {"Vzz_1e21_V_per_m2": 0.0}, "Pd2": {"Vzz_1e21_V_per_m2": 8.43, "asymmetry": 0.0, "Vzz_axis": "along ⟨111⟩", "isotope": "105Pd", "quadrupole_coupling_size_MHz": 135, "highest_NQR_line_MHz": 40.4}, "Pd3": {"Vzz_1e21_V_per_m2": -3.81, "asymmetry": 0.25, "Vzz_axis": "along ⟨110⟩", "isotope": "105Pd", "quadrupole_coupling_size_MHz": 60.8, "highest_NQR_line_MHz": 18.0}, "Si": {"Vzz_1e21_V_per_m2": 1.95, "asymmetry": 0.0}}}, "structure": {"cell": {"a": 12.23}, "sites": [["La", "8c", 0.25, 0.25, 0.25], ["Pd", "4a", 0, 0, 0], ["Pd", "32f", 0.3858, 0.3858, 0.3858], ["Pd", "48h", 0, 0.1724, 0.1724], ["Si", "24e", 0.2632, 0, 0]], "relaxed_in": "r²SCAN", "starting_structure": "a calculated one from the Alexandria database"}, "ground_state": {"method": "r²SCAN", "program": "our DFT code", "energy_above_hull_meV_per_atom": 0, "magnetic_order": "none"}, "notes_on_the_results": {"notes": ["By Löwdin's projections, Pd2's d orbitals hold 9.31 electrons, and dxy + dx²−y² − (dxz + dyz)/2 − dz² is −0.08, with z along the axis of Vzz; Pd3's d orbitals hold 9.36 electrons, and dxy + dx²−y² − (dxz + dyz)/2 − dz² is −0.04, with z along the axis of Vzz. These counts move charge from anions to cations, so they compare only between sites with like neighbours, and to about 0.03 electron. A positive imbalance makes Vzz more positive, but uneven p orbitals, which aren't counted, often outweigh it.", "The gradient at Pd2 and Pd3 is what is left of large parts that cancel. In our repeats of gradients over 0.3 × 10²¹ V/m² that passed our other checks, our DFT code's and VASP's sizes differed by over a quarter at 3 of 36 sites of Pd and 12 of 55 of Pt.", "At Si, a coarser mesh of k-points may change the gradient by up to a quarter, or by 0.04 × 10²¹ V/m² where it is small."]}, "run_times": {"this_property": ["Our DFT code, r²SCAN single point with electric field gradients (29 atoms, 6×6×6 k-mesh): 21 s on 16 vCPUs (Intel Xeon).", "Our DFT code, r²SCAN single point with electric field gradients (29 atoms, 5×5×5 k-mesh): 26 s on 4 vCPUs (Intel Xeon).", "Our DFT code, r²SCAN single point (29 atoms, 6×6×6 k-mesh): 30 s on 16 vCPUs (Intel Xeon).", "Together these used 15 vCPU-minutes."]}}